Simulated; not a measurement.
{"formula": "C6H4N2S4", "space_group": "P2_1/c", "property": "refractive index and optical absorption", "method": {"name": "r²SCAN+rVV10 by independent particles, moved to HSE06's gap, without excitons, local fields, phonons or spin–orbit coupling", "program": "dft", "known_error": "In our tests on three crystals of molecules or rare-gas atoms the refractive index was 6 to 9% too high, partly because their relaxed cells are denser than the measured ones."}, "notes": ["Local fields, which are strong in a molecule or a molecular ion, would lower the index most along its bonds, and can halve the birefringence.", "The onsets rest on HSE06's gap, which is too narrow in such crystals, and leave out excitons, which lower a real edge and so take back much of that error, or reverse it. In our two tests, that gap lay 0.3 and 0.4 eV above the measured edge of absorption.", "Coordinates of k are in the reciprocal axes of the conventional cell.", "The remaining notes are on the crystal's structure and ground state.", "In a crystal of molecules, the gap in r²SCAN+rVV10 was typically 35 to 45% narrower than by G₀W₀ in our tests."], "structure": {"cell": {"a": 3.868, "b": 10.081, "c": 11.171, "beta": 101.03}, "sites": [["C", "4e", 0.0755, 0.1254, 0.138], ["C", "4e", 0.1268, 0.1242, 0.5991], ["C", "4e", 0.2851, 0.1723, 0.2385], ["H", "4e", 0.0056, 0.5228, 0.3748], ["H", "4e", 0.4048, 0.1146, 0.3175], ["N", "4e", 0.1051, 0.0048, 0.5568], ["S", "4e", 0.0845, 0.737, 0.4779], ["S", "4e", 0.3768, 0.1595, 0.7426]], "relaxed_in": "r²SCAN+rVV10", "starting_structure": "a measured one from the Crystallography Open Database"}, "values": {"refractive_index_at_long_wavelengths": 2.08, "electronic_permittivity": 4.32, "refractive_index_at_589_nm": 2.24, "refractive_index_at_589_nm_by_polarisation": {"at 22° from a": 1.69, "at 33° from c": 2.36, "along b": 2.56}, "birefringence_at_long_wavelengths": 0.645, "birefringence_at_589_nm": 0.866, "abbe_number": 6.1, "onset_of_direct_absorption_at_1_per_μm_eV": 2.87, "onset_above_band_gap_eV": 0.02, "onset_of_direct_absorption_at_10_per_μm_eV": 2.94, "direct_absorption_at_589_nm_per_μm": 0, "efficiency_of_an_ideal_solar_cell_0.5_μm_thick_by_direct_absorption_percent": 6.1}, "ground_state": {"method": "r²SCAN+rVV10", "program": "dft", "energy_above_hull_meV_per_atom": 351, "magnetic_order": "none"}, "notes_on_the_results": {"notes": ["Every transition is moved up by 0.65 eV, which makes the least direct gap 2.87 eV, as in HSE06. That is also its band gap, to within 0.02 eV.", "The transition across r²SCAN+rVV10's least direct gap, at a point near k = (0.09, 0, −0.54), is weak: its Kane energy 2|p|²/m is 0.71 eV, as a mean over polarisations. The first transition at that point whose mean Kane energy is 1 eV or more lies 2.77 eV higher. But absorption is strong just above that gap, so the transition across the least direct gap doesn't describe the edge.", "Some polarisation reaches 1 per μm at 2.87 eV, and at 2.98 eV all of them do, a spread of 0.11 eV. The first polarisation lies along b and the last at 14° from a, 90° apart.", "Up to 10 eV, the mean ε₂, smoothed by 0.1 eV, has 5 peaks, of which the lowest in energy and the most prominent are 4.1 at 3.5 eV, 4.0 at 5.8 eV, 4.3 at 6.8 eV and 4.5 at 9.7 eV.", "Sunlight (AM1.5G) offers 2.7 mA/cm² above the band gap of 2.85 eV, of which a film 500 nm thick on a mirror, with no reflection at its front, absorbs 2.6. With only the radiative loss of a perfect absorber with that gap, a film's efficiency would be 6.1%."]}, "run_times": {"this_property": ["HSE06 single point with band energies (32 atoms, 24 k-points, bands at 6 k-points): 27 s on 16 vCPUs (AMD EPYC).", "r²SCAN+rVV10 single point with independent-particle optics (32 atoms, 40 k-points, 20-point k-mesh for the optics, 155 bands, k·p interpolation between the k-points): 21 s on 16 vCPUs (AMD EPYC).", "r²SCAN+rVV10 single point with independent-particle optics (32 atoms, 40 k-points, 1 k-point for the optics, 45 empty bands): 18 s on 16 vCPUs (AMD EPYC).", "Together these used 18 vCPU-minutes."]}}